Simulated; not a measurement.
{"formula": "Zn2TeS", "space_group": "Cm", "property": "point defect", "of": {"defect": "Zn vacancy", "site": ["Zn", "2a", 0.2278, 0, 0.748]}, "method": {"name": "HSE06 supercell at one k-point, with the atoms held where r²SCAN left them after a search in PBEsol, and corrected for its size", "program": "VASP 6.6.1, with our DFT code for the band gap and the permittivities, and pydefect 0.10.1 for the correction", "known_error": "This sort of defect wasn't checked systematically, but donors' levels deeper than 0.1 eV were 0.3 eV from measured ones on average, and anion vacancies' 0.5 eV; it binds localised holes less deeply than our study in r²SCAN, by up to 2 eV in the widest gaps."}, "notes": ["At a charge of 0 or above, the vacancy's holes can bond the anions around it in many ways. So further starting structures brought those anions together, or moved one towards the empty site. The most promising new structures, if any, were also relaxed in r²SCAN, and count where it finds them clearly lower. A still lower one isn't ruled out.", "Only the nearest neighbours are listed, so longer bonds may be left out.", "The remaining notes are on the crystal's structure and ground state.", "The gap in r²SCAN is typically 20 to 30% too narrow, by our tests."], "caution": "Some of these results are doubtful; see the notes after them.", "values": {"host_band_gap_eV": 2.1, "stable_charges": null, "transition_levels": [{"charges": "+2/-1", "above_valence_band_eV": null, "below_conduction_band_eV": null}, {"charges": "-1/-2", "above_valence_band_eV": 0.63, "below_conduction_band_eV": 1.47}]}, "structure": {"cell": {"a": 13.464, "b": 4.078, "c": 7.037, "beta": 100.39}, "sites": [["Zn", "2a", 0, 0, 0], ["Zn", "2a", 0.2278, 0, 0.748], ["Zn", "2a", 0.4718, 0, 0.4433], ["Zn", "2a", 0.7437, 0, 0.2031], ["Te", "2a", 0.4256, 0, 0.7915], ["Te", "2a", 0.6692, 0, 0.5256], ["S", "2a", 0.1784, 0, 0.0482], ["S", "2a", 0.921, 0, 0.275]], "relaxed_in": "r²SCAN", "starting_structure": "a calculated one from the Alexandria database"}, "ground_state": {"method": "r²SCAN", "program": "our DFT code", "energy_above_hull_meV_per_atom": 50, "magnetic_order": "none"}, "notes_on_the_results": {"notes": ["Charges from +4 to −2 were calculated, in a supercell of 48 atoms whose images lie 10.7 Å apart. There, at one mean-value k-point, away from Γ, VASP relaxed 32 defect structures with PBEsol, and then, with r²SCAN, the best at each charge that the defect held. A relaxation stops, often at its first step in the second functional, once it is predicted to gain under 4 meV more in the first or 8 meV in the second, and that gain is counted. One that runs out of steps may have up to 50 meV left. The size correction (after Kumagai and Oba) uses a static permittivity of 9.8 to 10.2 by axis. Of three sites it is on the one that is lowest at a charge of −2, by 0.01 and 0.02 eV in PBEsol. Its other charges were started only there, and on another site its levels may differ. Of the four sites that Zn has, only three were calculated.", "VASP then ran HSE06 on five of the defect's structures and on the perfect cell, with the atoms held. Those are the states that were stable in r²SCAN or might become so, and the hybrid hasn't tested any other charge. The valence-band top is the perfect cell's highest level, moved by r²SCAN's step from its k-point to the true top, and the gap of 2.1 eV is HSE06's by our DFT code. These values leave out spin–orbit coupling, which narrows the ground state's gap by 0.10 eV.", "As the Fermi level rises through the gap, the defect's charge seems to go from +2 to −1, then −2. (+2/−1) isn't settled: at a charge of 0, a further hole may well be held like the one before it, but this method can't show by how much. Whatever that state's energy, the charges +1 and −1 cross 0.17 eV above the valence-band top and 1.93 eV below the conduction-band bottom, so the acceptor level is at least that deep. The charge of +2 may not be stable at all, since the state at a charge of 0 may lie lower. (−1/−2) lies 0.63 eV above the valence-band top and 1.47 eV below the conduction-band bottom.", "Counting from the valence-band top, the study from r²SCAN's energies, in the same gap, has (+2/−1) unsettled at 0.08 eV; (−1/−2) at 0.70 eV. That study's energy at a charge of −1 isn't plain r²SCAN's, whose self-interaction tends to spread a carrier. The trapped hole's energy is taken from its orbital, as calculated in the same structure without that carrier. Not all of that study's levels are settled.", "At a charge of −2, its nearest S (at first 2.33 Å away) moves by under 0.05 Å on average, and its 3 nearest Te (at first 2.61 Å away) move about 0.15 Å inwards. At a charge of −1, with one unpaired electron and 46% of the atoms' spin on one Te, its nearest S (at first 2.33 Å away) moves about 0.05 Å inwards, and its 3 nearest Te (at first 2.61 Å away) move about 0.2 Å inwards. At a charge of +2, one Te atom nearby moves 1.8 Å towards the site, and then has 2 Te at 2.73 to 2.76 Å and 1 Zn at 2.82 Å.", "With self-interaction taken out, the study in r²SCAN traps a hole 0.70 eV from the valence-band top, at a charge of −1. Methods can differ by half an eV or more on such a carrier, even on one structure.", "These further numbers aren't settled. By HSE06's own states, at +2, +1, −1 and −2, (+2/−1) lies 0.23 eV above the valence-band top."]}, "run_times": {"this_property": ["Our DFT code, r²SCAN single point (8 atoms, 60 k-points): 5 s on 4 vCPUs (Intel Xeon 6975P-C).", "Our DFT code, HSE06 single point with band energies (8 atoms, 64 k-points, bands at 1 k-point): 79 s on 16 vCPUs (AMD EPYC).", "Our DFT code, r²SCAN single point with band energies (8 atoms, 96 k-points, bands at 4 k-points): 18 s on 4 vCPUs (Intel Xeon Platinum 8488C).", "Our DFT code, r²SCAN DFPT Γ-point phonons, permittivity and Born charges with their ground state (8 atoms, 80 k-points, 640-point k-mesh for the density and further k-points of its own for the field's response): 95 s on 16 vCPUs (AMD EPYC).", "pydefect, finite-size charge corrections, 38 runs: 2 to 3 s each on 4 vCPUs, summing to 84 s.", "Its runs, timed or not, include those on the perfect crystal, and the semilocal search for the defect's structures."]}}